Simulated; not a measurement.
{"formula": "Ca2NiIr3Sn4", "space_group": "P-4m2", "property": "Mössbauer parameters", "of": {"nucleus": "193Ir"}, "method": {"name": "r²SCAN", "program": "dft", "known_error": "These runs use the DFT code's usual PAW data, as the ground state did."}, "notes": ["The hyperfine field rests on the calculated magnetic order, leaves out its orbital and dipolar parts, which can be as large, and isn't given as a value. It has hardly been tested at this nucleus, and may be several times off.", "Spin–orbit coupling is left out, which can move the gradients at and beside Ir and Sn. In our tests it moved some heavy elements' by next to nothing, and Bi's in Bi₂Se₃ by over half.", "The gradients are those of the magnetic state, whose order, uneven filling of the orbitals or slight distortion can give a site a gradient or an asymmetry that the structure's symmetry forbids."], "caution": "The crystal's structure or ground state is in some doubt; see the notes after the results.", "structure": {"cell": {"a": 4.412, "c": 10.904}, "sites": [["Ca", "2g", 0, 0.5, 0.2429], ["Ni", "1a", 0, 0, 0], ["Ir", "1b", 0.5, 0.5, 0], ["Ir", "2g", 0, 0.5, 0.6354], ["Sn", "1c", 0.5, 0.5, 0.5], ["Sn", "1d", 0, 0, 0.5], ["Sn", "2g", 0, 0.5, 0.8743]], "relaxed_in": "r²SCAN", "starting_structure": "a calculated one from the Alexandria database"}, "values": {"sites": {"Ir1": {"isomer_shift_mm_per_s": -0.2, "quadrupole_splitting_mm_per_s": 0.29, "Vzz_1e21_V_per_m2": 1.86, "asymmetry": 0, "Vzz_axis": "along c", "contact_hyperfine_field_T": null}, "Ir2": {"isomer_shift_mm_per_s": 0.42, "quadrupole_splitting_mm_per_s": -1.42, "Vzz_1e21_V_per_m2": -9.21, "asymmetry": 0.05, "Vzz_axis": "along c (towards a neighbouring Sn)", "contact_hyperfine_field_T": null}}, "mean_isomer_shift_mm_per_s": 0.22}, "ground_state": {"method": "r²SCAN", "program": "dft", "energy_above_hull_meV_per_atom": 65, "magnetic_order": "ferromagnetic", "kind_of_order_is_decided_in_this_method": false}, "notes_on_the_results": {"notes": ["The parameters are for atoms at rest. Velocities are for the γ ray of 73 keV. The splitting has the sign of eQVzz, for the ground level's tabulated quadrupole moment Q of +751 mb (Stone, IAEA, INDC(NDS)-0833, 2021). A site's number counts its element's sites in the structure's order.", "At Ir1 the calculation gives a contact hyperfine field of +52.2 T, counted as positive along the crystal's net spin moment.", "At Ir2 the calculation gives a contact hyperfine field of −0.5 T, counted as positive along the crystal's net spin moment.", "By Löwdin's projections in the DFT code, Ir1's d orbitals hold 8.26 electrons, and dxy + dx²−y² − (dxz + dyz)/2 − dz² is −0.18, with z along the axis of Vzz; Ir2's d orbitals hold 8.31 electrons, and dxy + dx²−y² − (dxz + dyz)/2 − dz² is +0.03, with z along the axis of Vzz. These counts move charge from anions to cations, so they compare only between sites with like neighbours, and to about 0.03 electron. A positive imbalance makes Vzz more positive, but uneven p orbitals, which aren't counted, often outweigh it.", "The isomer shift is against Ir metal, from the density at the nucleus by a straight line that is fitted to the measured shifts of 7 sites. So few sites make the known error itself unsure, and five of them are complex ions, which we calculated in salts of our own choice.", "The remaining notes are on the crystal's structure and ground state.", "The magnetic order is undecided, since the lowest states are too close to rank with confidence. DFT often gives a metal weak moments that the real one lacks, so this one's may not be real."]}, "run_times": {"this_property": ["r²SCAN single point with electric field gradients (10 atoms, 1,960 k-points, spin-polarised): 95 s on 16 vCPUs (Intel Xeon).", "r²SCAN single point with electric field gradients on a coarser k-mesh as a check (10 atoms, 800 k-points, spin-polarised): 6.8 min on 4 vCPUs (Intel Xeon).", "r²SCAN single point (10 atoms, 512 k-points, spin-polarised): 54 s on 16 vCPUs (AMD EPYC).", "Together these used 67 vCPU-minutes."]}}